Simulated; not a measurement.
{"material": "amorphous SiO₂/largely crystalline HfO₂ with an oxide layer of 75% Al and 25% P", "family": "dipole layers between amorphous silica and largely crystalline hafnia", "design": {"dopant": "Al", "codopant": "P", "share": 25}, "added_cations_1e14_per_cm2": {"Al": 5.44, "P": 1.81}, "method": "Learned potentials made this structure. NEP89 quenched the two films, and PET-MAD relaxed them, and then, with every mass set to 25 u, melted the middle of the stack at 5000 K, held it at 3200 K for 4.5 ps, cooled it to 1400 K in 9 ps and then to 100 K, and relaxed it. r²SCAN at 500 eV (PAW, Γ point, dipole correction) then relaxed it for up to 12 steps, towards 0.12 eV/Å. Atoms tagged 0 stayed where the potentials put them, and those tagged 2 moved as one body. The undoped stacks' and crystalline oxides' values were calculated beforehand in the DFT code, with the same PAW files. A threshold shift is the vacuum step of a blank, which is the same stack with a layer of HfO₂, less this stack's. In trials with P alone, no chain of bonds joined the silica to the hafnia in 3 of 16 cells. The shift of such a cell is that of two separate faces with the oxide between them, and not of a bonded gate stack.", "check_against_measurements": "This method missed its check: for six elements, differences between mean shifts were 0.32 V off, where 0.25 was allowed and predicting no change gives 0.44. That supports a large change's direction, and not its size. The other quantities are unchecked. Measured with Al alone, in other stacks: +40 mV for each 10¹⁴/cm² (Suarez-Segovia et al., IEEE Electron Device Letters), and +0.12 V for 0.56 nm of its oxide (Zheng et al., IEEE Transactions on Electron Devices, 2022). No measured shift was compared for P.", "limits": "There is no silicon channel, gate metal or fixed charge, and the layer was put at the interface by hand. The potentials have no explicit long-range electrostatics. PET-MAD's energies favour large dipoles more than r²SCAN's do, so it probably exaggerates differences between layers. The slab's free faces can set its gap. The melt's height is fixed by an assumed volume for each oxide, which the added thickness mostly repeats.", "note": "This is one small glass. Its step scatters from glass to glass by 0.6 to 1.2 V, depending on the layer, so only the mean of many is a prediction. A state's shares are as the DFT code divides it among the atoms, and another division would give other shares.", "zero_of_the_shifts": "The blank only adds HfO₂ to HfO₂, which should shift nothing, yet its vacuum step lies 0.26 ± 0.05 V from that of the stack with no layer, for an unknown cause. So the zero of these shifts is unsure by about that much, and those from the blank were mostly more negative than the measured ones.", "threshold_shift_of_all_cells_V": {"mean": 0.041, "standard_error": 0.094, "cells": 127, "mean_from_the_stack_with_no_layer": 0.302}, "r2SCAN": {"vacuum_step_hafnia_less_silica_eV": -2.415, "slab_gap_eV": 3.663, "highest_filled_state_shares": {"O": 0.95, "Si": 0.04, "Hf": 0.0, "P": 0.0, "Al": 0.01}, "lowest_empty_state_shares": {"O": 0.39, "Si": 0.0, "Hf": 0.61, "P": 0.0, "Al": 0.0}, "threshold_shift_V": 0.713, "largest_force_left_eV_per_angstrom": 0.068, "dopants": {"Al": {"effective_coordination_number": 4.07, "oxygen_bond_angstrom": 1.782, "share_of_its_oxygens_on_Si": 0.42, "share_of_its_oxygens_on_Hf": 0.47}, "P": {"effective_coordination_number": 3.98, "oxygen_bond_angstrom": 1.533, "share_of_its_oxygens_on_Si": 0.12, "share_of_its_oxygens_on_Hf": 0.5}}, "Si_O_Si_bridges": 44, "oxygens_on_one_Si": 9, "O_O_bonds": 0}, "structure_from_the_learned_potentials": {"cell_angstrom": [10.5, 10.5, 29.0], "elements": "O O O O O Si Si Si Si O Si Si O O O O O O O O Si Si O O Si Si O O O O Si O O Si Si O O Si O O Si Si Si Si O Si O O O O O O Si Si O O O Si O O O O O Si O O O O O Si O O Hf O Hf Hf Hf Hf O O O O O O O O O O O Hf O O O O O O O O O O O O O O Hf Hf Hf O O O O O Hf Hf Hf O O O O O Hf Hf Hf Hf Hf Hf O Hf O Hf Hf O O O O O Hf Hf O O Hf O O O O O O O O O P O O Al O O Al Al Al O O Al O P Al O", "tags": "0110100111100100111001010110001111000011111110111000011100000000001110012211112111212112212221211212122112122121212112121221222211221111212221121111111111111111111111", "positions_angstrom": [[1.5, 6.109, 8.687], [0.053, 2.319, 11.295], [0.291, 6.912, 12.872], [9.453, 1.032, 5.36], [10.458, 9.46, 12.724], [4.208, 8.184, 6.365], [9.647, 2.476, 6.155], [7.789, 7.584, 12.547], [10.488, 8.144, 11.674], [3.868, 9.48, 10.699], [8.098, 4.447, 9.579], [3.072, 6.487, 8.554], [7.533, 4.379, 8.056], [10.463, 4.08, 13.294], [8.498, 3.562, 5.742], [2.8, 2.696, 7.679], [2.584, 1.792, 10.076], [4.087, 1.785, 12.394], [3.759, 7.566, 12.631], [9.347, 2.106, 7.718], [7.524, 4.675, 6.47], [0.807, 2.991, 12.528], [7.769, 8.031, 7.799], [4.479, 3.7, 10.634], [6.704, 9.218, 7.829], [10.491, 6.591, 8.995], [6.25, 7.599, 12.064], [3.265, 4.152, 5.595], [8.193, 6.123, 6.086], [9.105, 8.671, 5.559], [3.35, 2.681, 11.232], [6.403, 3.004, 12.245], [9.24, 0.557, 9.846], [5.727, 1.543, 12.535], [9.963, 10.041, 5.872], [0.976, 9.902, 5.352], [5.645, 8.907, 6.644], [2.952, 1.328, 8.544], [5.923, 0.56, 11.2], [8.803, 8.142, 11.47], [5.18, 6.858, 13.043], [3.238, 8.078, 11.142], [9.092, 1.722, 10.974], [5.765, 4.285, 11.484], [9.431, 5.424, 9.498], [2.338, 2.895, 6.123], [8.505, 1.002, 12.284], [3.502, 6.88, 10.088], [6.863, 5.001, 10.511], [3.351, 7.867, 7.718], [0.69, 3.065, 5.99], [9.98, 10.101, 7.494], [4.397, 5.188, 6.233], [5.081, 10.31, 10.016], [5.972, 9.195, 9.268], [5.181, 5.303, 12.617], [5.934, 4.643, 6.03], [2.359, 10.478, 5.967], [3.961, 5.355, 7.801], [3.424, 9.337, 5.545], [2.252, 0.192, 7.599], [2.692, 1.472, 5.372], [4.458, 0.77, 8.808], [8.807, 7.499, 6.692], [10.143, 7.243, 7.555], [4.354, 6.725, 5.618], [0.166, 7.725, 10.094], [2.216, 3.556, 11.985], [8.361, 2.98, 10.218], [9.003, 0.622, 8.275], [7.481, 0.161, 7.846], [1.761, 8.434, 11.689], [3.85, 5.041, 23.219], [5.0, 3.29, 23.644], [9.03, 8.784, 19.431], [0.268, 1.592, 19.527], [1.743, 8.202, 13.888], [5.745, 9.703, 18.061], [10.25, 3.3, 23.648], [9.985, 9.557, 17.624], [7.833, 7.128, 16.161], [1.474, 6.813, 20.039], [2.558, 3.298, 23.595], [5.366, 1.327, 17.981], [5.321, 5.042, 21.83], [10.494, 1.963, 17.583], [3.873, 3.618, 19.562], [5.32, 8.543, 21.828], [10.247, 10.299, 23.643], [4.274, 1.528, 19.577], [7.805, 10.298, 23.593], [7.847, 8.547, 21.636], [5.321, 1.545, 21.825], [9.551, 5.437, 15.392], [2.556, 10.295, 23.59], [3.99, 9.908, 19.332], [2.033, 8.054, 17.631], [2.6, 1.55, 21.635], [9.323, 6.856, 19.906], [2.598, 8.549, 21.631], [6.469, 9.713, 16.069], [4.998, 10.294, 23.64], [4.995, 6.792, 23.643], [2.453, 1.573, 18.542], [5.309, 4.935, 18.905], [1.186, 10.3, 22.117], [3.699, 6.698, 16.769], [7.849, 5.046, 21.638], [10.246, 6.796, 23.644], [5.508, 7.218, 14.582], [7.804, 6.8, 23.594], [8.187, 6.149, 13.133], [6.439, 3.294, 22.118], [7.592, 1.688, 19.167], [1.189, 3.3, 22.12], [2.679, 6.947, 15.1], [3.769, 6.301, 18.999], [7.85, 1.549, 21.637], [5.01, 5.19, 17.007], [7.808, 3.297, 23.595], [2.239, 4.987, 19.469], [3.848, 8.543, 23.216], [9.098, 8.547, 23.221], [8.461, 5.151, 19.654], [6.435, 6.794, 22.119], [9.102, 5.046, 23.222], [2.554, 6.799, 23.586], [3.854, 1.544, 23.219], [1.131, 3.356, 20.063], [1.856, 2.541, 16.978], [6.437, 10.295, 22.118], [0.07, 8.549, 21.831], [6.453, 3.299, 19.831], [6.657, 6.123, 19.77], [0.926, 0.777, 15.786], [4.765, 8.205, 17.267], [9.102, 1.549, 23.222], [2.468, 8.614, 19.498], [0.072, 1.552, 21.832], [2.599, 5.044, 21.633], [1.184, 6.798, 22.115], [0.386, 8.546, 15.203], [2.008, 4.449, 17.519], [0.07, 5.048, 21.829], [1.168, 1.666, 13.485], [1.17, 10.118, 19.973], [8.321, 5.12, 17.593], [8.869, 0.41, 14.988], [7.933, 1.206, 17.142], [6.22, 1.074, 14.011], [1.94, 0.962, 14.616], [9.115, 0.376, 19.693], [10.021, 6.87, 17.348], [9.769, 5.622, 13.628], [9.087, 3.056, 19.594], [7.824, 8.751, 13.782], [0.461, 8.27, 16.864], [6.819, 8.196, 15.227], [7.164, 0.718, 15.469], [2.899, 1.987, 15.289], [7.351, 8.703, 18.623], [8.993, 10.188, 13.352], [2.548, 10.151, 14.184], [8.906, 6.132, 16.581], [9.693, 0.575, 16.602], [6.328, 0.245, 19.979]]}, "structure_after_r2SCAN": {"cell_angstrom": [10.5, 10.5, 29.0], "elements": "O O O O O Si Si Si Si O Si Si O O O O O O O O Si Si O O Si Si O O O O Si O O Si Si O O Si O O Si Si Si Si O Si O O O O O O Si Si O O O Si O O O O O Si O O O O O Si O O Hf O Hf Hf Hf Hf O O O O O O O O O O O Hf O O O O O O O O O O O O O O Hf Hf Hf O O O O O Hf Hf Hf O O O O O Hf Hf Hf Hf Hf Hf O Hf O Hf Hf O O O O O Hf Hf O O Hf O O O O O O O O O P O O Al O O Al Al Al O O Al O P Al O", "tags": "0110100111100100111001010110001111000011111110111000011100000000001110012211112111212112212221211212122112122121212112121221222211221111212221121111111111111111111111", "positions_angstrom": [[1.5, 6.109, 8.687], [-0.026, 2.455, 11.179], [0.146, 7.024, 12.756], [9.453, 1.032, 5.36], [10.329, 9.568, 12.582], [4.208, 8.184, 6.365], [9.647, 2.476, 6.155], [7.65, 7.688, 12.409], [10.354, 8.242, 11.554], [3.825, 9.52, 10.666], [8.055, 4.488, 9.573], [3.072, 6.487, 8.554], [7.533, 4.379, 8.056], [10.373, 4.205, 13.195], [8.498, 3.562, 5.742], [2.8, 2.696, 7.679], [2.541, 1.819, 10.051], [3.994, 1.905, 12.326], [3.614, 7.647, 12.587], [9.347, 2.106, 7.718], [7.524, 4.675, 6.47], [0.723, 3.129, 12.406], [7.769, 8.031, 7.799], [4.405, 3.797, 10.545], [6.704, 9.218, 7.829], [10.479, 6.572, 8.975], [6.1, 7.705, 11.966], [3.265, 4.152, 5.595], [8.193, 6.123, 6.086], [9.105, 8.671, 5.559], [3.273, 2.785, 11.153], [6.306, 3.106, 12.176], [9.218, 0.58, 9.85], [5.623, 1.653, 12.454], [9.963, 10.041, 5.872], [0.976, 9.902, 5.352], [5.645, 8.907, 6.644], [2.952, 1.328, 8.544], [5.862, 0.612, 11.184], [8.667, 8.244, 11.335], [5.046, 6.953, 12.954], [3.14, 8.142, 11.082], [9.03, 1.79, 10.92], [5.68, 4.386, 11.408], [9.424, 5.413, 9.51], [2.338, 2.895, 6.123], [8.43, 1.125, 12.245], [3.467, 6.909, 10.088], [6.814, 5.092, 10.471], [3.351, 7.867, 7.718], [0.69, 3.065, 5.99], [9.98, 10.101, 7.494], [4.397, 5.188, 6.233], [5.066, 10.315, 10.002], [5.975, 9.201, 9.276], [5.075, 5.398, 12.539], [5.934, 4.643, 6.03], [2.359, 10.478, 5.967], [3.961, 5.355, 7.801], [3.424, 9.337, 5.545], [2.252, 0.192, 7.599], [2.692, 1.472, 5.372], [4.458, 0.77, 8.808], [8.807, 7.499, 6.692], [10.143, 7.243, 7.555], [4.354, 6.725, 5.618], [0.069, 7.759, 10.018], [2.136, 3.688, 11.876], [8.237, 3.004, 10.186], [9.003, 0.622, 8.275], [7.481, 0.161, 7.846], [1.654, 8.536, 11.571], [3.581, 5.256, 23.016], [4.731, 3.506, 23.44], [8.804, 8.988, 19.253], [0.025, 1.811, 19.331], [1.584, 8.343, 13.745], [5.509, 9.9, 17.884], [9.981, 3.515, 23.444], [9.785, 9.728, 17.458], [7.67, 7.297, 16.01], [1.231, 7.03, 19.842], [2.289, 3.513, 23.391], [5.144, 1.542, 17.808], [5.051, 5.257, 21.627], [10.257, 2.17, 17.387], [3.618, 3.821, 19.394], [5.05, 8.758, 21.624], [9.977, 10.514, 23.439], [4.026, 1.739, 19.386], [7.535, 10.513, 23.39], [7.577, 8.762, 21.433], [5.052, 1.76, 21.622], [9.397, 5.592, 15.257], [2.286, 10.51, 23.387], [3.738, 10.145, 19.149], [1.819, 8.253, 17.444], [2.33, 1.765, 21.432], [9.072, 7.05, 19.747], [2.328, 8.764, 21.427], [6.29, 9.859, 15.925], [4.728, 10.509, 23.437], [4.726, 7.007, 23.439], [2.201, 1.801, 18.362], [5.066, 5.123, 18.732], [0.916, 10.515, 21.914], [3.5, 6.871, 16.599], [7.579, 5.261, 21.435], [9.977, 7.011, 23.44], [5.352, 7.346, 14.494], [7.534, 7.015, 23.39], [8.047, 6.253, 12.997], [6.17, 3.509, 21.915], [7.348, 1.882, 18.998], [0.919, 3.515, 21.916], [2.454, 7.058, 14.964], [3.536, 6.48, 18.823], [7.581, 1.764, 21.434], [4.802, 5.358, 16.839], [7.538, 3.512, 23.392], [1.986, 5.196, 19.26], [3.579, 8.758, 23.013], [8.829, 8.762, 23.018], [8.22, 5.359, 19.469], [6.165, 7.009, 21.915], [8.832, 5.261, 23.019], [2.285, 7.014, 23.383], [3.584, 1.759, 23.015], [0.869, 3.584, 19.864], [1.624, 2.74, 16.779], [6.167, 10.51, 21.914], [-0.2, 8.764, 21.628], [6.203, 3.498, 19.667], [6.414, 6.326, 19.569], [0.76, 0.943, 15.649], [4.518, 8.406, 17.135], [8.833, 1.764, 23.019], [2.233, 8.834, 19.295], [-0.198, 1.768, 21.628], [2.33, 5.259, 21.43], [0.914, 7.013, 21.912], [0.188, 8.704, 15.026], [1.785, 4.653, 17.318], [-0.2, 5.263, 21.626], [1.073, 1.794, 13.354], [0.921, 10.324, 19.773], [8.123, 5.283, 17.418], [8.703, 0.509, 14.879], [7.735, 1.372, 16.997], [6.074, 1.203, 13.933], [1.81, 1.095, 14.502], [8.878, 0.573, 19.508], [9.834, 7.04, 17.206], [9.631, 5.737, 13.496], [8.84, 3.242, 19.414], [7.684, 8.863, 13.642], [0.25, 8.44, 16.683], [6.661, 8.356, 15.078], [7.01, 0.863, 15.355], [2.764, 2.111, 15.188], [7.12, 8.917, 18.468], [8.872, 10.274, 13.258], [2.412, 10.276, 14.099], [8.732, 6.297, 16.424], [9.51, 0.743, 16.453], [6.076, 0.446, 19.802]]}, "run_times": ["melt and quench of 2 cells with the learned potential PET-MAD, 64 runs (166 atoms): 2,057 to 5,194 s each on 4 vCPUs (AMD EPYC, Intel Xeon).", "r²SCAN relaxation, 127 runs (166 atoms): 99 to 726 s each on 16 vCPUs (AMD EPYC, Intel Xeon).", "HSE06 single point, 4 runs (166 atoms): 439 to 823 s each on 16 vCPUs (AMD EPYC, Intel Xeon)."]}